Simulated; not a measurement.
{"formula": "Sr5In5Si", "space_group": "P-6m2", "property": "electric field gradients and quadrupole couplings", "method": {"name": "r²SCAN", "program": "dft", "known_error": "In our tests on 74 crystals, 83 quadrupole couplings of various elements lay typically 10% from the measured ones, and within 25% four times in five, though small ones can be far off."}, "notes": ["The gradients are for atoms at rest. Vzz is the tensor's principal value of largest size. A coupling is the size of eQVzz/h, for the isotope's tabulated quadrupole moment Q (Stone, IAEA, INDC(NDS)-0833, 2021). A site's number counts its element's sites in the structure's order.", "Spin–orbit coupling is left out, which can move the gradients at and beside In. In our tests it moved some heavy elements' by next to nothing, and Bi's in Bi₂Se₃ by over half."], "caution": "Some of these results are doubtful; see the notes after them.", "values": {"sites": {"Sr1": {"Vzz_1e21_V_per_m2": -4.94, "asymmetry": 0.0, "isotope": "87Sr", "quadrupole_coupling_size_MHz": 36.4, "highest_NQR_line_MHz": 6.07}, "Sr2": {"Vzz_1e21_V_per_m2": -1.88, "asymmetry": 0.0, "isotope": "87Sr", "quadrupole_coupling_size_MHz": 13.9, "highest_NQR_line_MHz": 2.31}, "Sr3": {"Vzz_1e21_V_per_m2": 0.7, "asymmetry": 0.0, "isotope": "87Sr", "quadrupole_coupling_size_MHz": 5.14, "highest_NQR_line_MHz": 0.857}, "In1": {"Vzz_1e21_V_per_m2": -1.19, "asymmetry": 0.0, "Vzz_axis": "along c (towards a neighbouring Sr)", "isotope": "115In", "quadrupole_coupling_size_MHz": 22.1, "highest_NQR_line_MHz": 3.69}, "In2": {"Vzz_1e21_V_per_m2": 4.43, "asymmetry": 0.55, "Vzz_axis": "at right angles to c", "isotope": "115In", "quadrupole_coupling_size_MHz": 82.7, "highest_NQR_line_MHz": 13.4}, "Si": {"Vzz_1e21_V_per_m2": -0.83, "asymmetry": 0.0}}}, "structure": {"cell": {"a": 6.016, "c": 11.193}, "sites": [["Sr", "1a", 0, 0, 0], ["Sr", "2h", "1/3", "2/3", 0.312], ["Sr", "2i", "2/3", "1/3", 0.1853], ["In", "2g", 0, 0, 0.287], ["In", "3k", 0.8279, 0.1721, 0.5], ["Si", "1c", "1/3", "2/3", 0]], "relaxed_in": "r²SCAN", "starting_structure": "a guess, made by putting other elements into a known structure and scaling its cell"}, "ground_state": {"method": "r²SCAN", "program": "dft", "energy_above_hull_meV_per_atom": 145, "magnetic_order": "none"}, "notes_on_the_results": {"notes": ["At In1, a coarser mesh of k-points changes the gradient by 9%.", "By Löwdin's projections, In1's p orbital along the axis of Vzz holds 0.76 electrons, and the two across it 0.79 each on average; In2's p orbital along the axis of Vzz holds 0.62 electrons, and the two across it 0.76 each on average. These counts move charge from anions to cations, so they compare only between sites with like neighbours, and to about 0.03 electron. In our tests an imbalance of under 0.2 electron followed the gradient poorly.", "At Sr1, Sr2, Sr3 and Si, a coarser mesh of k-points may change the gradient by up to a quarter, or by 0.04 × 10²¹ V/m² where it is small."]}, "run_times": {"this_property": ["r²SCAN single point with electric field gradients (11 atoms, 726 k-points): 16 s on 16 vCPUs (AMD EPYC).", "r²SCAN single point with electric field gradients (11 atoms, 320 k-points): 24 s on 4 vCPUs (AMD EPYC).", "r²SCAN single point (11 atoms, 320 k-points): 34 s on 4 vCPUs (AMD EPYC).", "Together these used 8.1 vCPU-minutes."]}}